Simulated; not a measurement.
{"formula": "Si2CN4", "space_group": "Aea2", "property": "a dopant's or impurity's charge states, levels and formation energy", "of": {"defect": "Cu on Si's site"}, "series": ["Guests on Si's site in Si2CN4 (Aea2)", "Cu on Si's site in different crystals"], "results": {"r²SCAN": {"method": {"name": "r²SCAN supercell at one k-point, searched from several starting structures in PBEsol, corrected for its size, and set against HSE06's band edges, with the energies of the states that are stable or nearly so from a larger supercell of 168 atoms", "program": "VASP 6.6.1 for the supercells and the alignment of the band edges, and our DFT code for the host's permittivities, gap in HSE06 and competing phases, with our own scripts for the search, the relaxations and the size correction", "known_error": "As it's run here, against 45 measured levels of 3d metals on a site (19 in Si or Ge), this method was 0.21 eV off on average, or 17% of the gap (101% at worst), and mostly too high, where guessing mid-gap is 24% off. Any that it didn't find in the gap (8) count as at its edge. That missed our pass mark, since it often mistook the change from one guest to another. As it's run here, 30 levels of 3d metals were 0.19 eV from measured ones on average, or 22% of their mean depth, and mostly too high. Any that it didn't find in the gap (1) count as at its edge. The tests of the method as it's run here weren't blind: the calculation, and our rules for which values count, were refined after results on those cases had been seen, though nothing was fitted to them. With earlier builds and no larger supercell, a blind test passed our mark on 28 levels of Ti to Cu, nearly all in tetrahedral semiconductors, whose depths were 0.18 eV from measured ones on average (21% of the mean depth), though both in gaps of over 3.5 eV were 0.8 eV too high. Formation energies were checked only for 8 interstitial 3d metals in Si, and were 0.43 eV (16%) from measured ones on average, and mostly too low.", "formation_energies": "They are VASP's, all lowered by 0.08 eV, which is our DFT code's difference from it on single points at a charge of −2, each with its own elements. That is because VASP's PAW files here are lighter."}, "values": {"host_band_gap_in_HSE06_eV": 5.77, "stable_charges": [2, 1, 0, -1, -2, -3], "transition_levels": [{"charges": "+2/+1", "above_valence_band_eV": 0.75, "below_conduction_band_eV": 5.02}, {"charges": "+1/0", "above_valence_band_eV": 1.06, "below_conduction_band_eV": 4.71}, {"charges": "0/-1", "above_valence_band_eV": 1.33, "below_conduction_band_eV": 4.44}, {"charges": "-1/-2", "above_valence_band_eV": 2.65, "below_conduction_band_eV": 3.13}, {"charges": "-2/-3", "above_valence_band_eV": 4.66, "below_conduction_band_eV": 1.11}], "formation_energy_with_fermi_level_at_valence_band_top_eV": {"+3": 3.85, "+2": 3.03, "+1": 3.78, "0": 4.84, "-1": 6.17, "-2": 8.81, "-3": 13.47}, "formation_energy_with_fermi_level_in_mid_gap_eV": 3.04, "growth_for_these_energies": {"chemical_potentials_from_elements_at_0_K_eV": {"Cu": 0.0, "Si": -2.98}, "in_equilibrium_with": ["the phases into which the crystal would decompose, in its place", "elemental Cu", "solid Si₃N₄ from the Materials Project"]}, "unpaired_electrons": {"+2": 1, "+1": 0, "0": 3, "-1": 2, "-2": 1, "-3": 0}, "capture_of_a_carrier": {"charge_before": -1, "captures": "electron", "zero_phonon_line_eV": 3.13, "relaxation_energy_eV": 0.6, "mean_phonon_energy_meV": 106, "huang_rhys_factor": null, "classical_barrier_to_nonradiative_capture_eV": 2.66, "emission_peak_if_radiative_eV": 2.53, "emission_width_at_300_K_eV": 0.6}}, "bader_charges": {"method": "Bader's partition of r²SCAN's density in our DFT code, on VASP's structures and spins, in units of e. They are usually much smaller than formal charges.", "by_the_cell's_charge": {"+2": {"guest": 0.92, "atom_that_it_replaces": 3.25, "nearest_neighbours": [{"element": "C", "count": 1, "mean_charge": 0.92, "in_the_perfect_crystal": 1.94}, {"element": "N", "count": 2, "mean_charge": -1.03, "in_the_perfect_crystal": -2.11}]}, "+1": {"guest": 0.73, "atom_that_it_replaces": 3.25, "nearest_neighbours": [{"element": "C", "count": 1, "mean_charge": 0.88, "in_the_perfect_crystal": 1.94}, {"element": "N", "count": 2, "mean_charge": -1.11, "in_the_perfect_crystal": -2.11}]}, "0": {"guest": 1.21, "atom_that_it_replaces": 3.25, "nearest_neighbours": [{"element": "N", "count": 4, "mean_charge": -1.8, "in_the_perfect_crystal": -2.26}]}, "−1": {"guest": 1.18, "atom_that_it_replaces": 3.25, "nearest_neighbours": [{"element": "N", "count": 4, "mean_charge": -1.91, "in_the_perfect_crystal": -2.26}]}, "−2": {"guest": 1.07, "atom_that_it_replaces": 3.25, "nearest_neighbours": [{"element": "N", "count": 4, "mean_charge": -2.03, "in_the_perfect_crystal": -2.26}]}, "−3": {"guest": 0.71, "atom_that_it_replaces": 3.25, "nearest_neighbours": [{"element": "N", "count": 4, "mean_charge": -2.09, "in_the_perfect_crystal": -2.26}]}}}, "second_code": {"method": "Our DFT code repeated the stable states in r²SCAN as single points on VASP's structures and spins, with its own PAW files and its own energies of the elements. It then searched each for a lower electronic state, with the spin free and the atoms held. The structures, the band edges, any change in a larger supercell and any hydrogen-like estimate are taken from the first calculation, so those aren't checked.", "levels_above_valence_band": {"(+2/+1)": {"VASP_eV": 0.75, "dft_eV": 0.79, "difference_as_percent_of_the_gap": 0.7}, "(+1/0)": {"VASP_eV": 1.06, "dft_eV": 1.0, "difference_as_percent_of_the_gap": -0.9}, "(0/−1)": {"VASP_eV": 1.33, "dft_eV": 1.33, "difference_as_percent_of_the_gap": 0.0}, "(−1/−2)": {"VASP_eV": 2.65, "dft_eV": 2.63, "difference_as_percent_of_the_gap": -0.2}, "(−2/−3)": {"VASP_eV": 4.66, "dft_eV": 4.7, "difference_as_percent_of_the_gap": 0.7}}, "formation_energy_from_the_elements_in_mid_gap": {"VASP_eV": 6.1, "dft_eV": 6.02, "difference_as_percent": -1.3}, "search_by_charge": {"+2": "It found no state more than 0.05 eV lower.", "+1": "It found no state more than 0.05 eV lower.", "0": "It found no state more than 0.05 eV lower.", "−1": "It found no state more than 0.05 eV lower.", "−2": "It found no state more than 0.05 eV lower.", "−3": "It found no state more than 0.05 eV lower."}}, "g0w0": {"method": "Our DFT code ran G₀W₀ from r²SCAN, without spin–orbit coupling, on the host's own cell, with a k-mesh of 3×3×3, and on the defect's closed shells, with the supercell's 84 sites and one k-point. A closed shell's quasiparticle gives the level with the atoms held, and our own code corrects that for the cell's size, taking its charge as a point. VASP's energy of the relaxation that follows is added where an electron leaves, and subtracted where one arrives. A level that takes several electrons at once is the mean of its steps. These levels weren't converged in the cell's size or checked against measurements, and a d or f level can depend strongly on the functional from which G₀W₀ starts.", "host's_gap_eV": 7.07, "levels": {"(+2/+1)": {"r²SCAN's_level_as_percent_of_HSE06's_gap": 13, "G₀W₀'s_level_above_its_valence_band_eV": 1.17, "as_percent_of_its_gap": 16, "steps": [{"from_charge": 1, "to_charge": 2, "G₀W₀'s_level_with_the_atoms_held_eV": 0.66, "r²SCAN's_relaxation_energy_eV": 0.64, "change_in_a_larger_supercell_eV": -0.13}]}, "(−2/−3)": {"r²SCAN's_level_as_percent_of_HSE06's_gap": 81, "G₀W₀'s_level_above_its_valence_band_eV": 5.83, "as_percent_of_its_gap": 83, "steps": [{"from_charge": -3, "to_charge": -2, "G₀W₀'s_level_with_the_atoms_held_eV": 5.2, "r²SCAN's_relaxation_energy_eV": 0.56, "change_in_a_larger_supercell_eV": 0.07}]}}}}, "HSE06": {"method": {"name": "HSE06 supercell at one k-point, with the atoms relaxed from where r²SCAN left them after a search in PBEsol, and also from where the other hybrid did, and corrected for its size, with r²SCAN's changes of energy in a larger supercell of 168 atoms", "program": "Our DFT code, after the semilocal runs in VASP 6.6.1, with our own scripts for the search, the relaxations and the size correction", "known_error": "As it's run here, against 45 measured levels of 3d metals on a site (19 in Si or Ge), this method was 0.18 eV off on average, or 16% of the gap (101% at worst), where guessing mid-gap is 24% off. Any that it didn't find in the gap (7) count as at its edge. That missed our pass mark, since it often mistook the change from one guest to another. As it's run here, 30 levels of 3d metals were 0.18 eV from measured ones on average, or 21% of their mean depth. Any that it didn't find in the gap (5) count as at its edge. The tests of the method as it's run here weren't blind: the calculation, and our rules for which values count, were refined after results on those cases had been seen, though nothing was fitted to them."}, "values": {"host_band_gap_eV": 5.78, "stable_charges": [2, 1, -1, -2, -3], "transition_levels": [{"charges": "+2/+1", "above_valence_band_eV": 0.7, "below_conduction_band_eV": 5.08}, {"charges": "+1/-1", "above_valence_band_eV": 1.37, "below_conduction_band_eV": 4.41}, {"charges": "-1/-2", "above_valence_band_eV": 2.07, "below_conduction_band_eV": 3.71}, {"charges": "-2/-3", "above_valence_band_eV": 4.74, "below_conduction_band_eV": 1.04}], "capture_of_a_carrier": {"charge_before": -1, "captures": "electron", "zero_phonon_line_eV": 3.71, "relaxation_energy_eV": 0.74, "mean_phonon_energy_meV": 113, "huang_rhys_factor": null, "classical_barrier_to_nonradiative_capture_eV": 2.96, "emission_peak_if_radiative_eV": 2.97, "emission_width_at_300_K_eV": 0.69}}}, "DD-RSH-CAM": {"method": {"name": "DD-RSH-CAM supercell at one k-point, with the atoms relaxed from where r²SCAN left them after a search in PBEsol, and also from where the other hybrid did, and corrected for its size, with r²SCAN's changes of energy in a larger supercell of 168 atoms", "program": "Our DFT code, after the semilocal runs in VASP 6.6.1, with our own scripts for the search, the relaxations and the size correction", "known_error": "As it's run here, against 42 measured levels of 3d metals on a site (19 in Si or Ge), this method was 0.23 eV off on average, or 19% of the gap (89% at worst), where guessing mid-gap is 24% off. Any that it didn't find in the gap (7) count as at its edge. That missed our pass mark, since it often mistook the change from one guest to another. It gave no value for 3 more. As it's run here, 27 levels of 3d metals were 0.44 eV from measured ones on average, or 51% of their mean depth. We count that as a miss. Any that it didn't find in the gap (7) count as at its edge. It gave no value for 3 more, which may be the harder ones. The tests of the method as it's run here weren't blind: the calculation, and our rules for which values count, were refined after results on those cases had been seen, though nothing was fitted to them."}, "values": {"host_band_gap_eV": 7.46, "stable_charges": [3, 2, 1, -1, -2, -3], "further_charges_may_be_stable": true, "transition_levels": [{"charges": "+3/+2", "above_valence_band_eV": 0.32, "below_conduction_band_eV": 7.13}, {"charges": "+2/+1", "above_valence_band_eV": 1.68, "below_conduction_band_eV": 5.78}, {"charges": "+1/-1", "above_valence_band_eV": 2.04, "below_conduction_band_eV": 5.42}, {"charges": "-1/-2", "above_valence_band_eV": 2.71, "below_conduction_band_eV": 4.75}, {"charges": "-2/-3", "above_valence_band_eV": 6.91, "below_conduction_band_eV": 0.55}], "capture_of_a_carrier": {"charge_before": -1, "captures": "electron", "zero_phonon_line_eV": 4.75, "relaxation_energy_eV": 1.14, "mean_phonon_energy_meV": 102, "huang_rhys_factor": null, "classical_barrier_to_nonradiative_capture_eV": 2.85, "emission_peak_if_radiative_eV": 3.61, "emission_width_at_300_K_eV": 0.82}}}}, "agreement": "The functionals r²SCAN, HSE06 and DD-RSH-CAM agree that this defect can turn positive (a donor level) or negative (an acceptor level), but not on its charges: in r²SCAN it is stable at a charge of +2, +1, 0, −1, −2 and −3; in HSE06 at +2, +1, −1, −2 and −3; in DD-RSH-CAM at +3, +2, +1, −1, −2 and −3. A level counts here however deep it is, and needn't dope the crystal. Further charges may be stable in DD-RSH-CAM. Of the levels that can be compared, (−2/−3) differs most: r²SCAN, HSE06 and DD-RSH-CAM put it 81%, 82% and 93% of the way up their gaps, and differ by 12% of the gap. These results aren't independent: the hybrids start from r²SCAN's structures and spins, or from each other's, and try no other charge, and r²SCAN takes HSE06's band edges. At a charge of +1 their spins differ, with a net moment of 0 μB in r²SCAN, 0 μB in HSE06 and 2 μB in DD-RSH-CAM.", "formation_energy_from_the_elements_in_mid_gap": {"about": "The guest comes from its element at 0 K, and any atom that it replaces returns to its own, so no compound limits their chemical potentials. The Fermi level is in the middle of HSE06's gap, and each method has its own lowest charge there. The elements have r²SCAN's structures and magnetic orders in each method, but for weak moments and moves worth under 0.05 eV, and any change that r²SCAN found in a larger supercell is added in each. Unless it's noted otherwise, the r²SCAN and rev-vdW-DF2 values are VASP's, shifted by our DFT code's difference from it on single points in r²SCAN. The HSE06 value comes from the same code and supercells as its levels, with no dispersion forces. The rev-vdW-DF2 value comes from single points in VASP on r²SCAN's structures and spins, at each charge within 0.5 eV of the lowest in r²SCAN. HSE06's and rev-vdW-DF2's formation energies haven't been checked against measurements.", "r²SCAN": {"program": "VASP, shifted towards our DFT code", "charge": -2, "energy_eV": 6.02}, "HSE06": {"program": "our DFT code", "charge": -2, "energy_eV": 5.79, "by_charge_with_fermi_level_at_valence_band_top_eV": {"+2": 6.05, "+1": 6.76, "−1": 9.5, "−2": 11.57, "−3": 16.31}}, "rev-vdW-DF2": {"program": "VASP, shifted towards our DFT code", "charge": -2, "energy_eV": 5.79}, "agreement": {"on_the_sign": "they agree", "spread_eV": 0.23, "spread_as_percent_of_the_mean_size": 4}}, "explaining_quantities": {"about": "These are for the first supercell, and the charges that came out stable, except those whose energy is only an estimate. Each functional relaxes from the last one's structure, and stops once it's predicted to gain under 8 meV more (16 in r²SCAN, after its first step), so distances may be a few hundredths of an Å off its own minimum, or still the last one's. One k-point can split bonds that should be equal, by as much as 6% for a soft centre in a narrow gap, and so a splitting of that size doesn't show a real distortion. A guest's move off its site may be false too. Orbitals are Kohn–Sham ones at the supercell's one k-point, which misses the band edges, and count from that functional's own valence-band top with no correction for the cell's charge, so they aren't transition levels. The nearest atoms needn't all be bonded.", "host_band_edges_on_r²SCAN's_structure_with_the_mean_potentials_aligned": {"r²SCAN": {"valence_band_top_eV": 0.0, "conduction_band_bottom_eV": 4.94}, "HSE06": {"valence_band_top_eV": -0.61, "conduction_band_bottom_eV": 5.17}}, "host_static_permittivity_in_r²SCAN_principal_values": [5.0, 5.1, 8.9], "r²SCAN": {"moments_and_shares": "within VASP's atomic spheres", "nearest_atoms_of_the_replaced_atom_Å": {"N": [1.69, 1.72, 1.73, 1.73]}, "by_charge": {"+2": {"nearest_atoms_Å": {"C": [1.9], "N": [1.93, 2.01, 2.87]}, "guest_off_its_site_Å": 1.54, "largest_move_of_a_host_atom_Å": 1.97, "the_cell's_moment_μB": 1, "moment_on_the_guest_μB": 0.39, "highest_filled_orbital": {"eV": 0.12, "percent_on_the_guest": 23}, "lowest_empty_orbital": {"eV": 0.97, "percent_on_the_guest": 49}}, "+1": {"nearest_atoms_Å": {"C": [1.81], "N": [1.96, 2.06, 2.85]}, "guest_off_its_site_Å": 1.5, "largest_move_of_a_host_atom_Å": 1.92, "the_cell's_moment_μB": 0, "highest_filled_orbital": {"eV": 0.96, "percent_on_the_guest": 58}, "lowest_empty_orbital": {"eV": 1.85, "percent_on_the_guest": 6}}, "0": {"nearest_atoms_Å": {"N": [1.85, 1.89, 1.91, 1.94]}, "guest_off_its_site_Å": 0.17, "largest_move_of_a_host_atom_Å": 0.57, "the_cell's_moment_μB": 3, "moment_on_the_guest_μB": 0.85, "highest_filled_orbital": {"eV": 0.16, "percent_on_the_guest": 9}, "lowest_empty_orbital": {"eV": 0.51, "percent_on_the_guest": 33}}, "-1": {"nearest_atoms_Å": {"N": [1.89, 1.92, 1.92, 1.98]}, "guest_off_its_site_Å": 0.25, "largest_move_of_a_host_atom_Å": 0.79, "the_cell's_moment_μB": 2, "moment_on_the_guest_μB": 0.8, "highest_filled_orbital": {"eV": 0.44, "percent_on_the_guest": 28}, "lowest_empty_orbital": {"eV": 1.18, "percent_on_the_guest": 52}}, "-2": {"nearest_atoms_Å": {"N": [1.92, 1.94, 1.98, 2.04]}, "guest_off_its_site_Å": 0.27, "largest_move_of_a_host_atom_Å": 0.92, "the_cell's_moment_μB": 1, "moment_on_the_guest_μB": 0.61, "highest_filled_orbital": {"eV": 1.31, "percent_on_the_guest": 60}, "lowest_empty_orbital": {"eV": 2.14, "percent_on_the_guest": 72}}, "-3": {"nearest_atoms_Å": {"N": [1.91, 2.0, 2.0, 2.16]}, "guest_off_its_site_Å": 0.28, "largest_move_of_a_host_atom_Å": 0.8, "the_cell's_moment_μB": 0, "highest_filled_orbital": {"eV": 3.26, "percent_on_the_guest": 85}, "lowest_empty_orbital": {"eV": 5.14, "percent_on_the_guest": 0}}}}, "HSE06": {"moments_and_shares": "Hirshfeld's and Voronoi's, in our DFT code", "nearest_atoms_of_the_replaced_atom_Å": {"N": [1.69, 1.72, 1.73, 1.73]}, "by_charge": {"+2": {"nearest_atoms_Å": {"N": [1.91, 2.0, 2.85], "C": [1.94]}, "guest_off_its_site_Å": 1.53, "largest_move_of_a_host_atom_Å": 1.95, "the_cell's_moment_μB": 1, "moment_on_the_guest_μB": 0.56, "highest_filled_orbital": {"eV": -0.01, "percent_on_the_guest": 5}, "lowest_empty_orbital": {"eV": 2.12, "percent_on_the_guest": 53}}, "+1": {"nearest_atoms_Å": {"C": [1.82], "N": [2.04, 2.05, 2.91]}, "guest_off_its_site_Å": 1.55, "largest_move_of_a_host_atom_Å": 1.97, "the_cell's_moment_μB": 0, "highest_filled_orbital": {"eV": 0.92, "percent_on_the_guest": 43}, "lowest_empty_orbital": {"eV": 3.04, "percent_on_the_guest": 2}}, "-1": {"nearest_atoms_Å": {"N": [1.87, 1.9, 1.91, 1.95]}, "guest_off_its_site_Å": 0.25, "largest_move_of_a_host_atom_Å": 0.76, "the_cell's_moment_μB": 2, "moment_on_the_guest_μB": 0.93, "highest_filled_orbital": {"eV": 0.39, "percent_on_the_guest": 4}, "lowest_empty_orbital": {"eV": 2.01, "percent_on_the_guest": 39}}, "-2": {"nearest_atoms_Å": {"N": [1.92, 1.93, 1.98, 2.02]}, "guest_off_its_site_Å": 0.24, "largest_move_of_a_host_atom_Å": 0.87, "the_cell's_moment_μB": 1, "moment_on_the_guest_μB": 0.74, "highest_filled_orbital": {"eV": 0.83, "percent_on_the_guest": 19}, "lowest_empty_orbital": {"eV": 3.79, "percent_on_the_guest": 68}}, "-3": {"nearest_atoms_Å": {"N": [1.94, 2.02, 2.03, 2.18]}, "guest_off_its_site_Å": 0.29, "largest_move_of_a_host_atom_Å": 0.84, "the_cell's_moment_μB": 0, "highest_filled_orbital": {"eV": 2.82, "percent_on_the_guest": 69}, "lowest_empty_orbital": {"eV": 6.0, "percent_on_the_guest": 0}}}}, "DD-RSH-CAM": {"moments_and_shares": "Hirshfeld's and Voronoi's, in our DFT code", "nearest_atoms_of_the_replaced_atom_Å": {"N": [1.69, 1.72, 1.73, 1.73]}, "by_charge": {"+3": {"nearest_atoms_Å": {"N": [1.89, 2.0, 2.84], "C": [2.09]}, "guest_off_its_site_Å": 1.04, "largest_move_of_a_host_atom_Å": 2.49, "the_cell's_moment_μB": 2, "moment_on_the_guest_μB": 0.91, "highest_filled_orbital": {"eV": 0.15, "percent_on_the_guest": 1}, "lowest_empty_orbital": {"eV": 3.7, "percent_on_the_guest": 3}}, "+2": {"nearest_atoms_Å": {"N": [1.91, 2.06, 2.75], "C": [2.01]}, "guest_off_its_site_Å": 1.59, "largest_move_of_a_host_atom_Å": 1.93, "the_cell's_moment_μB": 1, "moment_on_the_guest_μB": 0.86, "highest_filled_orbital": {"eV": -0.03, "percent_on_the_guest": 0}, "lowest_empty_orbital": {"eV": 4.51, "percent_on_the_guest": 1}}, "+1": {"nearest_atoms_Å": {"N": [1.9, 1.94, 2.85], "C": [2.01]}, "guest_off_its_site_Å": 1.48, "largest_move_of_a_host_atom_Å": 1.84, "the_cell's_moment_μB": 2, "moment_on_the_guest_μB": 0.85, "highest_filled_orbital": {"eV": 0.69, "percent_on_the_guest": 1}, "lowest_empty_orbital": {"eV": 5.63, "percent_on_the_guest": 38}}, "-1": {"nearest_atoms_Å": {"N": [1.89, 1.91, 1.99, 2.15]}, "guest_off_its_site_Å": 0.4, "largest_move_of_a_host_atom_Å": 0.8, "the_cell's_moment_μB": 2, "moment_on_the_guest_μB": 0.92, "highest_filled_orbital": {"eV": 0.51, "percent_on_the_guest": 3}, "lowest_empty_orbital": {"eV": 3.76, "percent_on_the_guest": 2}}, "-2": {"nearest_atoms_Å": {"N": [1.93, 1.96, 1.98, 2.0]}, "guest_off_its_site_Å": 0.22, "largest_move_of_a_host_atom_Å": 0.78, "the_cell's_moment_μB": 1, "moment_on_the_guest_μB": 0.9, "highest_filled_orbital": {"eV": 0.58, "percent_on_the_guest": 4}, "lowest_empty_orbital": {"eV": 7.66, "percent_on_the_guest": 4}}, "-3": {"nearest_atoms_Å": {"N": [1.98, 2.05, 2.05, 2.18]}, "guest_off_its_site_Å": 0.31, "largest_move_of_a_host_atom_Å": 0.9, "the_cell's_moment_μB": 0, "highest_filled_orbital": {"eV": 2.19, "percent_on_the_guest": 56}, "lowest_empty_orbital": {"eV": 7.68, "percent_on_the_guest": 0}}}}}, "structure": {"host": {"relaxed_in": "r²SCAN", "relaxed_by": "our DFT code", "cell": {"a": 5.467, "b": 13.926, "c": 4.85}, "sites": [["Si", "8b", 0.097, 0.2023, 0], ["C", "4a", 0, 0, 0.0491], ["N", "8b", 0.0282, 0.0856, 0.0553], ["N", "8b", 0.1257, 0.228, 0.6543]], "starting_structure": "a calculated one from the Materials Project"}, "defect_in_r²SCAN": {"supercell_vectors_Å": [[10.935, 0.0, 0.0], [5.467, -6.963, -7.274], [5.467, 6.963, -7.274]], "the_16_nearest_atoms_from_the_guest_by_charge_Å": {"+2": [["C", 0.16, -1.87, -0.3], ["N", -0.31, 1.89, 0.26], ["N", 1.55, 1.0, -0.8], ["N", 1.5, 1.25, -2.1], ["Si", -1.72, 2.23, -0.6], ["N", 2.6, 1.28, -0.08], ["Si", -0.04, 2.3, 1.87], ["N", -2.09, -0.67, 1.99], ["N", 0.22, -3.02, -0.48], ["N", 1.21, 1.28, 2.53], ["N", -1.43, 1.72, -2.23], ["N", -2.92, 1.24, 0.16], ["Si", 2.67, 0.82, 1.75], ["Si", -2.69, 0.91, 1.83], ["N", 2.86, -0.84, 1.7], ["C", -2.09, -1.89, 2.03]], "+1": [["C", -0.06, -1.8, -0.17], ["N", 1.53, 1.0, -0.72], ["N", -0.37, 2.0, 0.32], ["N", 1.45, 1.36, -2.04], ["N", 2.54, 1.4, -0.01], ["Si", -1.79, 2.29, -0.5], ["N", 0.09, -2.95, -0.38], ["Si", -0.15, 2.38, 1.91], ["N", 1.13, 1.4, 2.6], ["N", -1.51, 1.81, -2.15], ["N", -3.0, 1.3, 0.25], ["Si", 2.58, 0.93, 1.82], ["N", -2.37, -0.62, 2.24], ["N", 2.8, -0.73, 1.79], ["Si", -2.79, 0.99, 1.93], ["Si", 0.01, 2.22, -2.82]], "0": [["N", -0.73, -1.6, 0.57], ["N", 0.26, 0.41, -1.82], ["N", 1.72, 0.39, 0.73], ["N", -1.17, 1.35, 0.75], ["C", -0.59, -2.78, 0.35], ["Si", 1.77, 0.13, 2.42], ["Si", -0.96, 1.43, -2.46], ["Si", -0.99, 1.5, 2.43], ["Si", 1.8, 0.09, -2.48], ["Si", -2.68, 1.51, -0.04], ["Si", 2.83, 1.43, -0.04], ["N", 0.24, 0.51, 3.14], ["N", -2.47, 1.1, -1.71], ["N", 2.22, -1.53, -2.26], ["N", 2.99, 1.08, -1.72], ["N", -0.53, 3.04, -2.16]], "-1": [["N", -0.82, -1.5, 0.79], ["N", 0.26, 0.49, -1.83], ["N", 1.72, 0.48, 0.72], ["N", -1.15, 1.43, 0.73], ["C", -0.66, -2.66, 0.49], ["Si", 1.76, 0.23, 2.39], ["Si", -0.93, 1.51, -2.45], ["Si", -1.0, 1.58, 2.4], ["Si", 1.78, 0.21, -2.49], ["Si", -2.64, 1.58, -0.04], ["Si", 2.82, 1.51, -0.05], ["N", 0.25, 0.63, 3.13], ["N", -2.47, 1.2, -1.72], ["N", 2.26, -1.41, -2.3], ["N", 3.0, 1.19, -1.73], ["N", 2.11, -1.39, 2.8]], "-2": [["N", -1.14, -1.54, 0.15], ["N", 1.71, 0.58, 0.71], ["N", 0.31, 0.32, -1.93], ["N", -1.16, 1.49, 0.78], ["C", -0.8, -2.69, 0.15], ["Si", 1.76, 0.27, 2.35], ["Si", -0.85, 1.4, -2.45], ["Si", -2.59, 1.59, -0.04], ["Si", -0.99, 1.63, 2.41], ["Si", 1.84, 0.14, -2.53], ["N", -2.4, 1.14, -1.71], ["N", 0.27, 0.66, 3.14], ["Si", 2.85, 1.5, -0.06], ["N", 2.05, -1.38, 2.7], ["N", 3.04, 1.15, -1.75], ["N", 2.45, -1.46, -2.39]], "-3": [["N", -0.96, -1.57, 0.51], ["N", 1.79, 0.51, 0.72], ["N", 0.28, 0.37, -1.95], ["N", -1.14, 1.67, 0.75], ["C", -0.69, -2.72, 0.41], ["Si", 1.79, 0.28, 2.35], ["Si", -0.86, 1.45, -2.46], ["Si", -0.98, 1.65, 2.38], ["Si", -2.58, 1.64, -0.05], ["Si", 1.81, 0.17, -2.51], ["N", -2.41, 1.21, -1.73], ["N", 0.29, 0.7, 3.12], ["Si", 2.86, 1.48, -0.05], ["N", 2.38, -1.45, -2.41], ["N", 3.04, 1.15, -1.75], ["N", 2.12, -1.35, 2.83]]}}}, "notes": {"on all the methods": ["Charges from +3 to −3 were calculated, in a supercell of 84 atoms whose images lie 10.9 Å apart. There, at one mean-value k-point, away from Γ, VASP relaxed 119 defect structures with PBEsol, and then, with r²SCAN, the best at each charge that the defect held. A relaxation stops, often at its first step in the second functional, once it is predicted to gain under 4 meV more in the first or 8 meV in the second (16 after its first step), and that gain is counted. One that runs out of steps may have up to 50 meV left. The size correction (after Kumagai and Oba) uses a static permittivity of 5.0 to 8.9 by axis. Of the structures in PBEsol, 56 began from random distortions, at charges of +2, +1, 0, −1, −2 and −3. Where PBEsol left other forms near the best there, the lowest few were relaxed in r²SCAN too. Last, eight in PBEsol began from the best structure of a nearby charge. That stage found no clearly lower state that is counted.", "Only the nearest neighbours are listed, so longer bonds may be left out.", "Every value leaves out spin–orbit coupling, which in r²SCAN hardly changes the host's gap.", "The host was relaxed with its symmetry kept. On a coarser k-mesh that both codes took, VASP's gap with the supercell's PAW files differs from our DFT code's in HSE06 by +0.001 eV (+0.0%), and in DD-RSH-CAM by +0.026 eV (+0.4%).", "DD-RSH-CAM's share of exact exchange comes from the electronic permittivity in r²SCAN, and wasn't made self-consistent. Fitted to the screening in the random-phase approximation on r²SCAN's bands, its inverse range is 1.31 Å⁻¹.", "The search can still miss a lower structure. In 91 settled defects of a random sample, twelve further random starting structures at each charge that they held lowered the least energy at some Fermi level by over 0.1 eV in 11, in r²SCAN's first supercell. The median of those falls was 0.4 eV (17% of the gap), and the largest 1.9 eV. Counting unstable charges too, 27 of 424 states fell by over 0.1 eV. This record's values include no such further random structures.", "To scale any error here, 0.1 eV is 1.7% of this crystal's gap in HSE06. The tests and other runs of ours that the methods' notes cite mostly used earlier builds of the programs."], "on r²SCAN": ["Aligned by the mean electrostatic potential, HSE06's valence-band top lies 0.61 eV below r²SCAN's, and its conduction-band bottom 0.23 eV above r²SCAN's, whose gap is 4.94 eV with the supercell's settings. Unless it is said below, a deep level stays put while those edges move, so its depth changes by that edge's shift.", "With r²SCAN, VASP also relaxed the states that are stable or nearly so in a larger supercell, of 168 atoms whose images lie 13.9 Å apart, and corrected them likewise. That changed their energies by +0.14 eV at +2, +0.01 eV at +1, +0.01 eV at 0, +0.05 eV at −1, +0.12 eV at −2 and +0.19 eV at −3. The results include those changes, while the structures and the relaxation that follows a capture are the first cell's. Any other charge takes the change of the nearest one that was repeated. Counting from the valence-band top, the first cell alone gave (+2/+1) at 0.88 eV; (+1/0) at 1.06 eV; (0/−1) at 1.29 eV; (−1/−2) at 2.58 eV; (−2/−3) at 4.59 eV. A still larger cell might move (+2/+1) and the formation energy by up to as much again, either way.", "At a charge of −3, it has 4 N at 1.91 to 2.16 Å, where Si had 4 N at 1.69 to 1.73 Å, and lies 0.3 Å off the site, and one N atom has moved 0.8 Å away from the defect's site. At a charge of −2, with one unpaired electron and 69% of the atoms' spin on one Cu, it has 4 N at 1.92 to 2.04 Å, where Si had 4 N at 1.69 to 1.73 Å, and lies 0.3 Å off the site, and one N atom has moved 0.9 Å off its site. At a charge of −1, with two unpaired electrons and 48% of the atoms' spin on one Cu, it has 4 N at 1.89 to 1.98 Å, where Si had 4 N at 1.69 to 1.73 Å, and lies 0.3 Å off the site, and one N atom has moved 0.8 Å off its site. At a charge of 0, with three unpaired electrons and 34% of the atoms' spin on one Cu, it has 4 N at 1.85 to 1.94 Å, where Si had 4 N at 1.69 to 1.73 Å. At a charge of +1, it has 1 C at 1.81 Å and 2 N at 1.96 to 2.06 Å, where Si had 4 N at 1.69 to 1.73 Å (of which 2 N are now 2.85 to 2.90 Å away), and lies 1.5 Å off the site, and one N atom has moved 1.9 Å off its site, and two N have formed a bond of 1.31 Å.", "By these energies the crystal can't form from N₂ at 1000 K and 1 bar (−1.03 eV for N), so, of the growths that its competing phases allow, the one that needs the least of that gas is taken, whether or not it is the best. These energies put the crystal 82 meV per atom above its competing phases of other formulas, so it is taken as level with them, which narrows the chemical potentials' range or fixes them.", "At a charge of −1 the defect can capture an electron from the conduction-band bottom, which frees 3.13 eV. The atoms then move, by 4.0 amu^½ Å in mass-weighted distance, and give 0.60 eV to phonons, so the emission peaks at 2.53 eV. Of that relaxation, 0.28 eV is the correction for the cell's size, mostly for the ions' polarisation beyond it. The motion and its forces are only those within the cell. By the forces that set off that motion, the phonons' mean energy is 106 meV. That makes the band 0.59 eV wide at half its height in the cold, and 0.60 eV at 300 K. The two states' parabolas cross 2.7 eV up, which is the classical barrier to capture without light. Any error in HSE06's gap passes into these energies. Stiff modes rule the phonons' mean energy, and far softer ones the atoms' motion, so that Huang–Rhys factor can't be trusted. This isn't the light of a transition within Cu's own d or f shells, which wasn't calculated. The electron is taken from its band's edge, though by this method it first traps itself in this crystal, by 1.38 eV, which would lower the zero-phonon line by as much. In our tests of an earlier version of this method in GaN, emission peaks were 0.15 to 0.9 eV too low, or 4 to 26% of its gap.", "Where Cu has a partly filled d or f shell, its levels are less sure, since r²SCAN misplaces such a shell.", "With the Fermi level less than 1.37 eV below the conduction-band bottom its energy is below zero, so it would form until it had pushed the Fermi level back. No growth is in equilibrium with so unstable a crystal. ", "The size correction reaches 2.6 eV in the first supercell, so the energy at a charge of +3 and −3 is less sure. By this method, the last electron at a charge of −3 is bound hardly more deeply, if at all, than one that traps itself in the perfect crystal, which gains 1.38 eV with its self-interaction avoided. So it may belong or pass to the host, and that charge may not be stable. Its structure at a charge of +2 isn't described here, and may differ by bonds that are broken or made. HSE06 often makes so wide a gap too narrow, by a few tenths of an eV or, in the widest, by over 2 eV, so levels may lie further from one edge or both than is given, and one just inside the true gap may be missed. The edges' error also passes into the formation energies of charged states, and of those with a shallow or localised carrier.", "The chemical potentials rest on energies at 0 K in r²SCAN, by our DFT code, of the elements, the host and any competing phases, each relaxed within its symmetry and searched for lower magnetic states in small cells. Those phases were picked from lists of known and predicted crystals by earlier calculations and learned potentials' estimates, so one may have been missed. Unmeasured cells that seem to be only the host with a little of the guest weren't counted."], "on HSE06": ["Our DFT code then relaxed the perfect cell and eleven of the defect's structures in HSE06, on the same lattice. The perfect cell's atoms moved by up to 0.01 Å, which gained 0.07 eV, and the defect's structures were given the same moves beforehand. The valence-band top and the gap of 5.78 eV are HSE06's by our DFT code for the crystal's own cell, whose atoms were relaxed likewise, but on a k-mesh and with its symmetry kept. That widened the gap by 0.01 eV.", "At each structure's end our DFT code searched for a lower electronic state, with the net spin free. The atoms were held in that search, so it can miss a state that is lower only once they have moved. For the states that count it found none more than 0.03 eV lower.", "At a charge of +1 the defect was also relaxed from the structure and spin that it has in DD-RSH-CAM, which gave no clearly lower state that it holds tightly. At a charge of 0 the defect was also relaxed from the structure and spin that it has in DD-RSH-CAM, which gave the state that counts, whose gain on relaxing is from there. At a charge of −1 the defect was also relaxed from the structure and spin that it has in DD-RSH-CAM, which gave no clearly lower state that it holds tightly.", "With r²SCAN, VASP also relaxed the states that are stable or nearly so in a larger supercell, of 168 atoms whose images lie 13.9 Å apart, and corrected them likewise. That changed their energies by +0.14 eV at +2, +0.01 eV at +1, +0.01 eV at 0, +0.05 eV at −1, +0.12 eV at −2 and +0.19 eV at −3. HSE06 wasn't run in that cell, and its energies at those charges are given the same changes. A still larger cell might move a level by up to as much again, either way. Any other charge takes the change of the nearest one that was repeated.", "As the Fermi level rises through the gap, the defect's charge goes from +2 to +1, then −1, then −2, then −3. (+2/+1) lies 0.70 eV above the valence-band top and 5.08 eV below the conduction-band bottom. (+1/−1) lies 1.37 eV above the valence-band top and 4.41 eV below the conduction-band bottom. It takes more than one electron at once (negative U), and there the charge 0 lies 0.41 eV higher. (−1/−2) lies 2.07 eV above the valence-band top and 3.71 eV below the conduction-band bottom. (−2/−3) lies 4.74 eV above the valence-band top and 1.04 eV below the conduction-band bottom.", "Counting from the valence-band top, the study from r²SCAN's energies, in HSE06's gap of 5.77 eV on r²SCAN's structure, has (+2/+1) at 0.75 eV; (+1/0) at 1.06 eV; (0/−1) at 1.33 eV; (−1/−2) at 2.65 eV; (−2/−3) at 4.66 eV.", "At a charge of −3, it has 4 N at 1.94 to 2.18 Å, where Si had 4 N at 1.69 to 1.73 Å, and lies 0.3 Å off the site, and one N atom has moved 0.8 Å away from the defect's site. At a charge of −2, with one unpaired electron and 74% of the atoms' spin on one Cu, it has 4 N at 1.92 to 2.02 Å, where Si had 4 N at 1.69 to 1.73 Å, and one N atom has moved 0.9 Å off its site. At a charge of −1, with two unpaired electrons and 46% of the atoms' spin on one Cu, it has 4 N at 1.87 to 1.95 Å, where Si had 4 N at 1.69 to 1.73 Å, and one N atom has moved 0.8 Å off its site. At a charge of +1, it has 1 C at 1.82 Å and 2 N at 2.05 Å, where Si had 4 N at 1.69 to 1.73 Å (of which 2 N are now 2.91 to 2.95 Å away), and lies 1.5 Å off the site, and one N atom has moved 2.0 Å off its site, and two N have formed a bond of 1.28 Å. At a charge of +2, with one unpaired electron and 56% of the atoms' spin on one Cu, it has 2 N at 1.91 to 2.00 Å and 1 C at 1.94 Å, where Si had 4 N at 1.69 to 1.73 Å (of which 2 N are now 2.86 Å away), and lies 1.5 Å off the site, and one N atom has moved 2.0 Å towards the defect's site, and two N have formed a bond of 1.28 Å.", "The defect's own relaxation in HSE06 gained 0.35 eV at +3, 0.07 eV at +2, 0.07 eV at +1, 0.17 eV at 0, 0.02 eV at −1, 0.03 eV at −2 and 0.05 eV at −3.", "At a charge of −1 the defect can capture an electron from the conduction-band bottom, which frees 3.71 eV. The atoms then move, by 3.8 amu^½ Å in mass-weighted distance, and give 0.74 eV to phonons, so the emission peaks at 2.97 eV. Of that relaxation, 0.30 eV is the correction for the cell's size, mostly for the ions' polarisation beyond it. The motion and its forces are only those within the cell. By the forces that set off that motion, the phonons' mean energy is 113 meV. That makes the band 0.68 eV wide at half its height in the cold, and 0.69 eV at 300 K. The two states' parabolas cross 3.0 eV up, which is the classical barrier to capture without light. Any error in HSE06's gap passes into these energies. Stiff modes rule the phonons' mean energy, and far softer ones the atoms' motion, so that Huang–Rhys factor can't be trusted. This isn't the light of a transition within Cu's own d or f shells, which wasn't calculated. This hybrid's light, as it's calculated here, wasn't checked against measurement.", "Where Cu has a partly filled d or f shell, its levels are less sure, since its starting structures and spins come from semilocal functionals, and a hybrid too can misplace such a shell.", "In the study in r²SCAN, the last electron at a charge of −3 is bound hardly more deeply, if at all, than one that traps itself in the perfect crystal, which gains 1.38 eV with its self-interaction avoided. So it may belong or pass to the host, and that charge may not be stable. HSE06 often makes so wide a gap too narrow, by a few tenths of an eV or, in the widest, by over 2 eV, so levels may lie further from one edge or both than is given, and one just inside the true gap may be missed."], "on DD-RSH-CAM": ["Our DFT code then relaxed the perfect cell and ten of the defect's structures in DD-RSH-CAM, on the same lattice. The perfect cell's atoms moved by up to 0.05 Å, which gained 0.36 eV, and the defect's structures were given the same moves beforehand. The valence-band top and the gap of 7.46 eV are DD-RSH-CAM's by our DFT code for the crystal's own cell, whose atoms were relaxed likewise, but on a k-mesh and with its symmetry kept. That widened the gap by 0.04 eV. DD-RSH-CAM's share of exact exchange falls from 100% at short range to 30% at long range, which is the inverse of the crystal's electronic permittivity, and is half way between at 0.4 Å.", "At each structure's end our DFT code searched for a lower electronic state, with the net spin free. The atoms were held in that search, so it can miss a state that is lower only once they have moved. For the states that count it found none more than 0.03 eV lower.", "At a charge of 0 the defect was also relaxed from the structure and spin that it has in HSE06, which gave no clearly lower state that it holds tightly. At a charge of −1 the defect was also relaxed from the structure and spin that it has in HSE06, which gave no clearly lower state that it holds tightly.", "With r²SCAN, VASP also relaxed the states that are stable or nearly so in a larger supercell, of 168 atoms whose images lie 13.9 Å apart, and corrected them likewise. That changed their energies by +0.14 eV at +2, +0.01 eV at +1, +0.01 eV at 0, +0.05 eV at −1, +0.12 eV at −2 and +0.19 eV at −3. DD-RSH-CAM wasn't run in that cell, and its energies at those charges are given the same changes. A still larger cell might move a level by up to as much again, either way. Any other charge takes the change of the nearest one that was repeated.", "As the Fermi level rises through the gap, the defect's charge goes from +3 to +2, then +1, then −1, then −2, then −3. (+3/+2) lies 0.32 eV above the valence-band top and 7.13 eV below the conduction-band bottom. (+2/+1) lies 1.68 eV above the valence-band top and 5.78 eV below the conduction-band bottom. (+1/−1) lies 2.04 eV above the valence-band top and 5.42 eV below the conduction-band bottom. It takes more than one electron at once, but there the charge 0 lies 0.05 eV higher, so near that a negative U isn't shown. (−1/−2) lies 2.71 eV above the valence-band top and 4.75 eV below the conduction-band bottom. (−2/−3) lies 6.91 eV above the valence-band top and 0.55 eV below the conduction-band bottom.", "Counting from the valence-band top, the study from r²SCAN's energies, in HSE06's gap of 5.8 eV, has (+2/+1) at 0.75 eV; (+1/0) at 1.06 eV; (0/−1) at 1.33 eV; (−1/−2) at 2.65 eV; (−2/−3) at 4.66 eV. That puts (+2/+1) 5.02 eV, (+1/0) 4.71 eV, (0/−1) 4.44 eV, (−1/−2) 3.13 eV and (−2/−3) 1.11 eV below HSE06's conduction-band bottom.", "At a charge of −3, it has 4 N at 1.98 to 2.18 Å, where Si had 4 N at 1.69 to 1.73 Å, and lies 0.3 Å off the site, and one N atom has moved 0.9 Å away from the defect's site. At a charge of −2, with one unpaired electron and 90% of the atoms' spin on one Cu, it has 4 N at 1.93 to 2.00 Å, where Si had 4 N at 1.69 to 1.73 Å, and one N atom has moved 0.8 Å off its site. At a charge of −1, with two unpaired electrons and 83% of the atoms' spin on one Cu and one N, it has 4 N at 1.89 to 2.15 Å, where Si had 4 N at 1.69 to 1.73 Å, and lies 0.4 Å off the site, and one N atom has moved 0.8 Å away from the defect's site. At a charge of +1, with two unpaired electrons and 74% of the atoms' spin on one Cu and one N, it has 2 N at 1.90 to 1.94 Å and 1 C at 2.01 Å, where Si had 4 N at 1.69 to 1.73 Å (of which 2 N are now 2.86 Å away), and lies 1.5 Å off the site, and one N atom has moved 1.8 Å towards the defect's site, and two N have formed a bond of 1.36 Å. At a charge of +2, with one unpaired electron and 84% of the atoms' spin on one Cu, it has 2 N at 1.91 to 2.06 Å and 1 C at 2.01 Å, where Si had 4 N at 1.69 to 1.73 Å (of which 2 N are now 2.92 Å away), and lies 1.6 Å off the site, and one N atom has moved 1.9 Å towards the defect's site, and two N have formed a bond of 1.25 Å.", "The defect's own relaxation in DD-RSH-CAM gained 1.74 eV at +3, 0.38 eV at +2, 0.35 eV at +1, 0.82 eV at 0, 0.56 eV at −1, 0.16 eV at −2 and 0.22 eV at −3.", "At a charge of −1 the defect can capture an electron from the conduction-band bottom, which frees 4.75 eV. The atoms then move, by 4.2 amu^½ Å in mass-weighted distance, and give 1.14 eV to phonons, so the emission peaks at 3.61 eV. Of that relaxation, 0.30 eV is the correction for the cell's size, mostly for the ions' polarisation beyond it. The motion and its forces are only those within the cell. By the forces that set off that motion, the phonons' mean energy is 102 meV. That makes the band 0.80 eV wide at half its height in the cold, and 0.82 eV at 300 K. The two states' parabolas cross 2.8 eV up, which is the classical barrier to capture without light. Any error in DD-RSH-CAM's gap passes into these energies. Stiff modes rule the phonons' mean energy, and far softer ones the atoms' motion, so that Huang–Rhys factor can't be trusted. This isn't the light of a transition within Cu's own d or f shells, which wasn't calculated. This hybrid's light, as it's calculated here, wasn't checked against measurement.", "Where Cu has a partly filled d or f shell, its levels are less sure, since its starting structures and spins come from semilocal functionals, and a hybrid too can misplace such a shell.", "In the study in r²SCAN, the last hole at a charge of +3 is bound hardly more deeply, if at all, than one that traps itself in the perfect crystal, which gains 0.30 eV with its self-interaction avoided. So it may belong or pass to the host, and that charge may not be stable. In the study in r²SCAN, the last electron at a charge of −3 is bound hardly more deeply, if at all, than one that traps itself in the perfect crystal, which gains 1.38 eV with its self-interaction avoided. So it may belong or pass to the host, and that charge may not be stable.", "The search can miss holes that are trapped on separate anions, and the hybrid was given a further start for them only where its notes say so, on one choice of atoms. So a state with several holes may lie lower than any here, by some tenths of an eV or more, which would move or add levels on the valence band's side."]}, "run_times": ["HSE06 single point, with a search for lower states, in our DFT code, 2 runs (84 atoms): 262 to 979 s each on 8 vCPUs (AMD EPYC, Intel Xeon).", "HSE06 relaxation, with a search for lower states, in our DFT code, 12 runs (84 atoms): 236 to 3,176 s each on 8 vCPUs (AMD EPYC, Intel Xeon).", "HSE06 band edges of the host in our DFT code (14 atoms): 15 s on 16 vCPUs (AMD EPYC).", "HSE06 relaxation of the host's own cell in our DFT code (14 atoms): 46 s on 8 vCPUs (Intel Xeon).", "HSE06 band edges of the host in our DFT code (14 atoms): 40 s on 8 vCPUs (AMD EPYC).", "DD-RSH-CAM single point, with a search for lower states, in our DFT code, 2 runs (84 atoms): 283 to 1,249 s each on 8 vCPUs (AMD EPYC).", "DD-RSH-CAM relaxation, with a search for lower states, in our DFT code, 12 runs (84 atoms): 471 to 7,246 s each on 8 vCPUs (AMD EPYC, Intel Xeon).", "DD-RSH-CAM band edges of the host in our DFT code (14 atoms): 22 s on 16 vCPUs (AMD EPYC).", "DD-RSH-CAM relaxation of the host's own cell in our DFT code (14 atoms): 86 s on 8 vCPUs (AMD EPYC).", "DD-RSH-CAM band edges of the host in our DFT code (14 atoms): 120 s on 8 vCPUs (Intel Xeon).", "HSE06 single point of a reference in our DFT code, 2 runs (1 to 2 atoms): 13 to 15 s each on 8 vCPUs (AMD EPYC).", "r²SCAN single point, with a search for lower states, in our DFT code, 7 runs (84 atoms): 35 to 112 s each on 8 vCPUs (AMD EPYC).", "r²SCAN single point of a reference in our DFT code, 2 runs (1 to 2 atoms): 3 to 4 s each on 8 vCPUs (AMD EPYC).", "G₀W₀ of the host in our DFT code (14 atoms): 20 s on 16 vCPUs (Intel Xeon).", "G₀W₀ of a doped supercell in our DFT code, 2 runs (84 atoms): 82 to 83 s each on 16 vCPUs (Intel Xeon)."]}